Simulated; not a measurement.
{"formula": "Mg2MnGaN4", "space_group": "Pmn2_1", "property": "magnetocrystalline anisotropy and orbital moments", "method": {"name": "r²SCAN with spin–orbit coupling, in the projected form, by second variation, without the spins' canting", "program": "dft", "known_error": "Our tests hardly cover such a crystal, and so don't give its error. r²SCAN has no unique form for spins that can tilt. On 60 random magnets with small cells, in the DFT code but with older PAW data and coarser k-meshes, the spin–orbit part in its multicollinear form, which we trust less, differed from the projected form's by a median of 21%, and had the other sign for 6."}, "notes": ["The anisotropy is for 0 K, and includes the dipolar energy. We haven't tested the orbital moments against measurements.", "An element's sites are numbered as they come in the structure.", "The remaining notes are on the crystal's structure and ground state.", "r²SCAN can choose the wrong magnetic order, or give one to a crystal that really has none."], "caution": "Some of these results are doubtful; see the notes after them.", "structure": {"cell": {"a": 6.372, "b": 5.7, "c": 5.14}, "sites": [["Mg", "4b", 0.2486, 0.1726, 0], ["Mn", "2a", 0, 0.6675, 0.0063], ["Ga", "2a", 0, 0.3468, 0.5048], ["N", "2a", 0, 0.3778, 0.8832], ["N", "2a", 0, 0.6539, 0.3491], ["N", "4b", 0.2375, 0.8174, 0.9087]], "relaxed_in": "r²SCAN", "starting_structure": "a calculated one from the Alexandria database"}, "values": {"anisotropy_constant_MJ_per_m3": 0.0026, "anisotropy_energy_meV_per_magnetic_atom": 0.0015, "easy_axis": "b", "hard_axis": "c", "direction_is_clear_of_the_known_error": false, "spin_magnetisation_T": 0.25, "orbital_moments_μB": {"spins along b": {"Mn": -0.017, "N1": -0.002, "N2": 0.004}, "spins along a": {"Mn": -0.016, "N1": 0.003, "N2": 0.003}}}, "ground_state": {"method": "r²SCAN", "program": "dft", "energy_above_hull_meV_per_atom": 135, "magnetic_order": "ferromagnetic"}, "notes_on_the_results": {"notes": ["These values may be far off, even in sign, since it is an insulator whose Mn has 2 of one spin's d orbitals, and none of the other's, over 80% full.", "Spin–orbit coupling is added to the collinear state by second variation. In r²SCAN the spin moments within atomic spheres are Mn 1.60 μB. Without spin–orbit coupling, and on a rough k-mesh, the gap is about 0.6 eV.", "The easiest direction comes out as b. Spins along a cost 0.0015 meV per magnetic atom more, and along c, the hardest, 0.0053. The barrier between the first two is K = 0.0026 MJ/m³, to within about 0.0020 from the k-points and their smearing. K is too near its error, so which direction is easier isn't settled.", "In meV per magnetic atom, the energy along a less that along b is made of +0.0019 from spin–orbit coupling in second variation and −0.0004 from the dipolar fields between the atoms (without a sample's shape). Half the change in each element's spin–orbit energy is Mg +0.0003, Mn +0.0017, Ga +0.0002, N −0.0004. That splits what two elements cause together equally between them, and would add up to the first part if second order were exact.", "Orbital moments are means over a site's atoms, projected on orthogonalised (Löwdin) atomic orbitals, in second variation, and positive where parallel to the atom's spin.", "The anisotropy field 2|K|/M would be 0.0264 T and the hardness 0.23, but no field, magnetic hardness or energy product is given as a value, since K's sign isn't settled.", "The dipolar part is summed over the spin density of the run without spin–orbit coupling. It leaves out each atom's field on itself, taking an atom to be all the points that lie nearest to it. With touching spheres as the atoms, it would be +0.0005 meV per magnetic atom, in place of −0.0004.", "In its projected form, r²SCAN sees the spin density only along the direction that is being tested, so a tilt of the spins away from that direction has no exchange field. Symmetry lets the spins cant when they lie along some of these directions. The projected form leaves out the energy of that canting, which can exceed the whole anisotropy, and reverse its sign. Second variation in the multicollinear form, which includes canting but can also give an ion a false anisotropy, above all one of spin ½, would make the whole energy along a less that along b +0.0042 meV per magnetic atom, in place of +0.0015, and c the easiest direction.", "The finest k-mesh has 864 points, with a smearing of 0.05 eV. The directions are compared by their free energies at that smearing. The PAW data and the cutoff, of 561 eV, are the defaults of the DFT code.", "The remaining notes are on the crystal's structure and ground state.", "The gap depends on the magnetic order: on the k-points of the final runs in r²SCAN, an order with opposed spins at +1.1 meV per Mn has a gap about 0.7 eV wider than the given order's.", "Without a U, the gap in r²SCAN of a compound with moments on an open d shell can be several times too narrow."]}, "run_times": {"this_property": ["r²SCAN single point (16 atoms, 108 k-points, spin-polarised): 39 s on 4 vCPUs (Intel Xeon).", "NumPy and SciPy, dipolar sum over the spin density: 12 s on 4 vCPUs (Intel Xeon).", "r²SCAN single point with force-theorem magnetic anisotropy, continued from the converged state, 2 runs (16 atoms, 108 k-points, 864-point k-mesh for the non-self-consistent bands, spin-polarised): 5.9 to 7.2 min each on 4 vCPUs (Intel Xeon).", "Together these used 56 vCPU-minutes."]}}